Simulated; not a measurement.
{"material": "amorphous Ge₄₅Te₃₉Se₁₆", "nominal_atomic_percent": {"Ge": 45.0, "Se": 16.0, "Te": 39.0}, "how_its_cells_were_made": "A learned potential (a NEP) cooled 6 melts of about 100 atoms (starting temperature 1200 K) at 0.7 to 2.1 K/ps, under 0.3 GPa, and another, PET-MAD, annealed them. VASP, in r²SCAN+rVV10 without spin, then relaxed each glass's atoms and volume at 0 K. The melts were cooled under a load, which was chosen to bring six trial glasses near their measured densities. So fast a quench leaves more disorder than a real glass has, and the composition may really crystallise or unmix.", "remarks": ["Some of these results are doubtful; see the notes after them."], "cell": "Number 3 of 5. One cell's values scatter about the glass's.", "atoms_in_the_cell": {"Ge": 45, "Se": 16, "Te": 39}, "structure": {"method": "A learned potential's quench, last relaxed in r²SCAN+rVV10 by our DFT code.", "cubic_cell_side_angstrom": 14.532, "positions_angstrom": {"Ge": [[8.09, 14.23, 12.02], [13.78, 13.71, 9.13], [1.94, 11.39, 9.8], [6.71, 0.87, 4.7], [3.36, 6.36, 0.57], [2.96, 13.59, 9.21], [0.93, 0.54, 2.64], [2.38, 14.07, 0.54], [5.65, 10.65, 9.27], [11.89, 2.54, 4.37], [3.98, 3.74, 9.64], [5.25, 7.22, 4.21], [4.27, 5.36, 2.65], [5.11, 11.99, 0.16], [9.79, 7.02, 11.59], [0.21, 4.83, 2.05], [2.57, 10.05, 1.64], [13.93, 9.69, 11.75], [6.19, 6.82, 7.81], [10.48, 1.11, 1.4], [1.33, 4.76, 12.52], [9.44, 1.98, 6.91], [12.16, 7.61, 8.8], [11.45, 4.08, 14.17], [6.96, 6.83, 13.6], [5.53, 0.98, 7.01], [13.24, 2.66, 8.26], [2.84, 7.96, 8.87], [8.31, 7.92, 8.42], [2.07, 12.5, 5.4], [7.65, 5.54, 1.11], [10.27, 7.39, 5.12], [8.53, 9.0, 2.19], [13.87, 5.92, 9.41], [13.24, 13.9, 5.27], [0.38, 8.96, 2.45], [10.59, 11.85, 0.35], [12.1, 0.01, 12.64], [5.21, 13.65, 3.27], [6.9, 1.35, 9.03], [3.95, 14.52, 11.37], [11.5, 7.76, 0.55], [10.01, 13.99, 7.12], [9.1, 12.31, 3.29], [14.44, 6.71, 5.5]], "Se": [[8.35, 3.18, 8.72], [7.64, 6.97, 3.18], [2.53, 11.67, 14.29], [8.47, 2.54, 4.78], [1.81, 3.41, 10.49], [4.79, 14.42, 0.9], [2.25, 0.67, 12.91], [10.09, 6.31, 8.98], [7.17, 10.79, 2.73], [11.33, 3.5, 6.68], [12.7, 4.05, 10.24], [8.06, 13.88, 9.54], [1.17, 0.42, 8.39], [11.04, 0.03, 4.7], [4.61, 13.29, 7.49], [3.69, 5.05, 13.16]], "Te": [[7.76, 13.12, 5.65], [1.91, 8.03, 4.53], [12.58, 8.43, 6.33], [10.17, 1.96, 13.2], [12.16, 6.2, 12.79], [5.7, 12.64, 12.09], [12.45, 13.78, 0.82], [10.05, 4.67, 1.75], [14.38, 1.7, 5.28], [13.66, 2.95, 0.6], [10.23, 12.52, 12.21], [5.55, 2.16, 11.2], [2.25, 3.77, 3.29], [1.17, 9.94, 7.85], [12.91, 5.52, 3.75], [3.6, 2.69, 7.3], [8.33, 14.03, 1.31], [9.0, 8.7, 14.11], [3.06, 0.38, 4.34], [6.0, 3.62, 1.75], [10.92, 9.27, 3.24], [3.76, 11.06, 3.76], [7.57, 9.19, 10.56], [0.06, 12.53, 3.45], [9.04, 9.41, 6.47], [14.51, 12.47, 11.34], [12.83, 10.04, 14.26], [6.18, 5.25, 5.81], [0.76, 6.97, 0.56], [13.02, 12.15, 7.18], [11.78, 0.74, 9.59], [0.9, 7.13, 11.06], [4.58, 8.69, 0.54], [4.94, 9.02, 7.15], [8.29, 4.92, 12.31], [3.59, 9.69, 10.95], [0.82, 5.17, 7.38], [11.7, 9.69, 10.21], [5.18, 6.03, 10.11]]}}, "density": {"method": "The volume that VASP's r²SCAN+rVV10 gave after the learned potential's quench.", "known_error": "It was about 4% under the measured density in 32 chalcogenide glasses and films.", "g_per_cm3": 5.14}, "thermal_conductivity": {"method": "Calculated by the harmonic theory of Allen and Feldman, in r²SCAN+rVV10 without spin, by our plane-wave PAW DFT code. That relaxed the cell's atoms again at its volume, to 0.003 eV/Å, and found its force constants by perturbation theory, at 300 eV and Γ. They were interpolated to 4×4×4 wavevectors, with the long-ranged forces of the Born charges. A mode's diffusivity sums its couplings to the others by the heat flux, and we gave that sum's delta function a Gaussian's standard deviation of 0.34 meV, which is four spacings of the lower half of the modes. The modes have Bose–Einstein statistics, and the structure is frozen at every temperature. Anharmonicity, the long free paths of sound waves, any electrons' heat and a film's interfaces are left out.", "known_error": "It usually reads low, and it failed its check on changes. For about 35 chalcogenide glasses and films at room temperature, it gave a median of about 0.75 of the measured value, and 0.6 to 1.15 for eight in ten. Most bulk selenides read about 0.7, as did Ge₂Sb₂Te₅, the best-measured film, while one laboratory's films and two Te-rich glasses mostly read high. It followed the changes among bulk Ge–Ga–Se glasses, but among like tellurides it did worse than assuming none. Other temperatures are unchecked, and many such glasses soften or crystallise below 600 K.", "at_300_k_w_per_m_k": 0.159, "along_x_y_and_z_at_300_k_w_per_m_k": [0.174, 0.141, 0.161], "by_temperature_w_per_m_k": {"100 K": 0.145, "150 K": 0.153, "200 K": 0.156, "250 K": 0.158, "300 K": 0.159, "400 K": 0.16, "500 K": 0.16, "600 K": 0.16}}, "dielectric_response": {"method": "Perturbation theory in r²SCAN+rVV10 by our DFT code, on one shifted k-point, with the ions' part from the harmonic modes at Γ. One soft mode can dominate that part in a cell.", "known_error": "These weren't checked against measurements, and defect levels in a quenched cell's gap can inflate them. In 99 chalcogenide cells the electronic constant was a median 6% above that of a method in VASP, and the static one 9%. In this cell, the program warned that the k-points may be too few for this response.", "electronic_dielectric_constant": 13.8, "static_dielectric_constant": 23.8, "mean_born_charges_e": {"Ge": 2.08, "Se": -2.0, "Te": -1.58}}, "notes_on_the_results": {"remarks": ["2 of the 6 melts showed Bragg peaks at first, and ended amorphous only when cooled again, faster.", "1 of the 6 melts ended with crystallites or stacked layers, and is left out."]}, "run_times": ["r²SCAN+rVV10 relaxation, perturbation theory with a field and Allen–Feldman sums in our DFT code (100 atoms): 1,151 s on 16 vCPUs (AMD EPYC)."]}